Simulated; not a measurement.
{"formula": "Ba2CrO5", "space_group": "I4mm", "property": "effective masses", "method": {"name": "r²SCAN without spin–orbit coupling or phonons, as the bare bands' conductivity masses, averaged over each edge's carriers at 300 K", "program": "The DFT code and BoltzTraP2 26.3.1"}, "notes": ["A carrier's mass is the harmonic mean over directions.", "The distance to the next band is the least at one k-point, among the states within 0.1 eV of the edge.", "Coordinates of k are in the reciprocal axes of the conventional cell.", "The remaining notes are on the crystal's structure and ground state.", "The gap in r²SCAN is typically 20 to 30% too narrow, by our tests."], "caution": "Some of these results are doubtful; see the notes after them.", "values": {"electron_mass_mₑ": 2.9, "electron_masses_by_direction_mₑ": {"in the ab plane": 3.7, "along c": 2.1}, "electron_density_of_states_mass_mₑ": 2.8, "effective_density_of_conduction_states_at_300_K_per_cm3": 1.2e+20, "conduction_bottom_at": "zone-boundary point k = (0, 0, 1)", "distance_to_the_next_conduction_band_eV": 0.85, "hole_mass_mₑ": 6.3, "hole_masses_by_direction_mₑ": {"in the ab plane": 4.7, "along c": 20}, "hole_density_of_states_mass_mₑ": 6.0, "effective_density_of_valence_states_at_300_K_per_cm3": 3.7e+20, "valence_top_at": "Γ", "distance_to_the_next_valence_band_eV": 0.54}, "structure": {"cell": {"a": 5.968, "c": 7.472}, "sites": [["Ba", "4b", 0, 0.5, 0], ["Cr", "2a", 0, 0, 0.2236], ["O", "2a", 0, 0, 0.0059], ["O", "8c", 0.2043, 0.2043, 0.2823]], "relaxed_in": "r²SCAN", "starting_structure": "a calculated one from the Alexandria database"}, "ground_state": {"method": "r²SCAN", "program": "dft", "energy_above_hull_meV_per_atom": 96, "magnetic_order": "none"}, "notes_on_the_results": {"notes": ["The gap of these bands, 1.34 eV, is well under HSE06's with spin–orbit coupling, 2.54, so their edges may be other states than the real ones, or have other shapes.", "The remaining notes are on the crystal's structure and ground state.", "Another structure of this formula, one from OQMD in space group C2/m, lies 88 meV per atom below the crystal."], "on_the_method": {"known_error": "We have no test on bands as narrow as its holes', whose masses depend strongly on the functional, and whose real carriers often hop as small polarons."}}, "run_times": {"this_property": ["r²SCAN single point with band energies, 2 runs (8 atoms, 75 k-points): 12 s (bands at 46 k-points) and 24 s (bands at 174 k-points) on 4 vCPUs (Intel Xeon).", "r²SCAN single point with band energies, 2 runs (8 atoms, 75 k-points, bands at 320 k-points): 9 to 13 s each on 16 vCPUs (AMD EPYC).", "BoltzTraP2, band interpolation and Boltzmann transport (8 atoms, 2 bands, 180 irreducible k-points): 6 s on 4 vCPUs (Intel Xeon).", "Together these used 8.7 vCPU-minutes."]}}